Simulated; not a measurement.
{"formula": "SrYNi2Si4", "space_group": "Amm2", "property": "electric field gradients and quadrupole couplings", "method": {"name": "r²SCAN", "program": "our DFT code", "known_error": "In our tests on 74 crystals, 83 quadrupole couplings of various elements lay typically 10% from the measured ones, and within 25% four times in five, though small ones can be far off."}, "notes": ["The gradients are for atoms at rest. Vzz is the tensor's principal value of largest size. A coupling is the size of eQVzz/h, for the isotope's tabulated quadrupole moment Q (Stone, IAEA, INDC(NDS)-0833, 2021). A site's number counts its element's sites in the structure's order."], "caution": "Some of these results are doubtful; see the notes after them.", "values": {"sites": {"Sr": {"Vzz_1e21_V_per_m2": 2.93, "asymmetry": 0.47, "isotope": "87Sr", "quadrupole_coupling_size_MHz": 21.6, "highest_NQR_line_MHz": 3.53}, "Y": {"Vzz_1e21_V_per_m2": 3.29, "asymmetry": 0.58}, "Ni1": {"Vzz_1e21_V_per_m2": 2.24, "asymmetry": 0.19, "Vzz_axis": "along b", "isotope": "61Ni", "quadrupole_coupling_size_MHz": 8.79, "highest_NQR_line_MHz": 4.42}, "Ni2": {"Vzz_1e21_V_per_m2": 1.33, "asymmetry": 0.48, "Vzz_axis": "along b", "isotope": "61Ni", "quadrupole_coupling_size_MHz": 5.2, "highest_NQR_line_MHz": 2.7}, "Si1": {"Vzz_1e21_V_per_m2": -3.91, "asymmetry": 0.4}, "Si2": {"Vzz_1e21_V_per_m2": 2.2, "asymmetry": 0.98}, "Si3": {"Vzz_1e21_V_per_m2": 1.75, "asymmetry": 0.13}, "Si4": {"Vzz_1e21_V_per_m2": -3.84, "asymmetry": 0.46}}}, "structure": {"cell": {"a": 3.981, "b": 4.111, "c": 16.764}, "sites": [["Sr", "2a", 0, 0, 0], ["Y", "2b", 0.5, 0, 0.2165], ["Ni", "2a", 0, 0, 0.7837], ["Ni", "2b", 0.5, 0, 0.4241], ["Si", "2a", 0, 0, 0.3538], ["Si", "2a", 0, 0, 0.6503], ["Si", "2b", 0.5, 0, 0.5691], ["Si", "2b", 0.5, 0, 0.8536]], "relaxed_in": "r²SCAN", "starting_structure": "a calculated one from the Open Quantum Materials Database"}, "ground_state": {"method": "r²SCAN", "program": "our DFT code", "energy_above_hull_meV_per_atom": 34, "magnetic_order": "none"}, "notes_on_the_results": {"notes": ["By Löwdin's projections, Ni1's d orbitals hold 8.88 electrons, and dxy + dx²−y² − (dxz + dyz)/2 − dz² is +0.04, with z along the axis of Vzz; Ni2's d orbitals hold 8.88 electrons, and dxy + dx²−y² − (dxz + dyz)/2 − dz² is +0.03, with z along the axis of Vzz. These counts move charge from anions to cations, so they compare only between sites with like neighbours, and to about 0.03 electron. A positive imbalance makes Vzz more positive, but uneven p orbitals, which aren't counted, often outweigh it.", "The gradient at Ni1 and Ni2 is less sure than the known error says. In our repeats of gradients over 0.3 × 10²¹ V/m² that passed our other checks, our DFT code's and VASP's sizes differed by over a quarter at 17 of 48 sites of Ni and 12 of 44 of Ir, against 4% of all others.", "At Sr, Y, Si1, Si2, Si3 and Si4, a coarser mesh of k-points may change the gradient by up to a quarter, or by 0.04 × 10²¹ V/m² where it is small.", "Where the asymmetry is near 1, Vzz's sign and axis say little."]}, "run_times": {"this_property": ["Our DFT code, r²SCAN single point with electric field gradients, 2 runs (8 atoms): 19 s (1,404 k-points) and 38 s (3,072 k-points) on 16 vCPUs (AMD EPYC).", "Our DFT code, r²SCAN single point (8 atoms, 630 k-points): 45 s on 4 vCPUs (AMD EPYC).", "Together these used 18 vCPU-minutes."]}}